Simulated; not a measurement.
{"formula": "Y2Mo3O12", "space_group": "Pba2", "property": "point defect", "of": {"defect": "Mo vacancy", "site_is_one_of": [["Mo", "4c", 0.0026, 0.7937, 0.38], ["Mo", "4c", 0.205, 0.5119, 0.0936], ["Mo", "4c", 0.2422, 0.7563, 0.7368]]}, "method": {"name": "r²SCAN supercell at one k-point, searched from several starting structures in PBEsol, corrected for its size, and set against HSE06's band edges", "program": "VASP 6.6.1, with our DFT code for the band edges and the permittivity, and pydefect 0.10.1 for the correction"}, "notes": ["Charges from +4 to −6 were calculated, in a supercell of 68 atoms whose images lie 10.3 Å apart. There, at one mean-value k-point, away from Γ, VASP relaxed 50 defect structures with PBEsol, and then, with r²SCAN, the best at each charge that the defect held. A relaxation stops, often at its first step in the second functional, once it is predicted to gain under 4 meV more in the first or 8 meV in the second, and that gain is counted. One that runs out of steps may have up to 50 meV left. The size correction (after Kumagai and Oba) uses a static permittivity of 8.2 to 8.4 by axis.", "Only the nearest neighbours are listed, so longer bonds may be left out.", "The remaining notes are on the crystal's structure and ground state.", "A real form can lie above another if it is made at high pressure or temperature. DFT can also misrank two forms, as r²SCAN puts rutile above anatase, and hcp Co above bcc.", "In a wide-gap oxide of Ti, V, Nb, Ta, Mo or W, the gap in r²SCAN is typically 0 to 15% below the measured edge of absorption, by our tests."], "caution": "Some of these results are doubtful; see the notes after them.", "values": {"stable_charges": null, "transition_levels": null, "formation_energy_with_fermi_level_at_valence_band_top_eV": null, "formation_energy_with_fermi_level_in_mid_gap_eV": null}, "structure": {"cell": {"a": 10.319, "b": 10.353, "c": 10.601}, "sites": [["Y", "4c", 0.0067, 0.1876, 0], ["Y", "4c", 0.1878, 0.5038, 0.4744], ["Mo", "4c", 0.0026, 0.7937, 0.38], ["Mo", "4c", 0.205, 0.5119, 0.0936], ["Mo", "4c", 0.2422, 0.7563, 0.7368], ["O", "4c", 0.0065, 0.3726, 0.4284], ["O", "4c", 0.0224, 0.1951, 0.2166], ["O", "4c", 0.1188, 0.1168, 0.4566], ["O", "4c", 0.1141, 0.3854, 0.0278], ["O", "4c", 0.122, 0.8291, 0.8306], ["O", "4c", 0.1279, 0.9945, 0.0476], ["O", "4c", 0.1446, 0.1807, 0.837], ["O", "4c", 0.1546, 0.665, 0.0419], ["O", "4c", 0.1589, 0.8475, 0.4185], ["O", "4c", 0.1695, 0.6421, 0.6363], ["O", "4c", 0.1823, 0.3746, 0.6427], ["O", "4c", 0.1921, 0.5105, 0.2583]], "relaxed_in": "r²SCAN", "starting_structure": "a measured one from the Crystallography Open Database"}, "ground_state": {"method": "r²SCAN", "program": "our DFT code", "energy_above_hull_meV_per_atom": 7, "magnetic_order": "none"}, "notes_on_the_results": {"notes": ["The band edges are HSE06's, by our DFT code, 5.0 eV apart. Aligned by the mean electrostatic potential, HSE06's valence-band top lies 0.70 eV below r²SCAN's, and its conduction-band bottom 0.36 eV above r²SCAN's, whose gap is 3.97 eV with the supercell's settings. Unless it is said below, a deep level stays put while those edges move, so its depth changes by that edge's shift.", "The defect's levels aren't settled, since at a charge of −2, −4 and −6 the whole cell rearranged. Started from the same rearrangement, the perfect supercell gains nothing that matters in PBEsol, so the rearrangement is the defect's own, and reaches too far for this cell.", "The study goes on without counting those runs of the defect, so none of the numbers below is settled. That leaves no calculated state at a charge of −6, though one there may be stable. It may lie far lower, so any formation energy below may be far too high, and any charge beyond those that were calculated is a guess. As the Fermi level rises through the gap, the defect's charge goes from +2 to +1, then 0, then −1, then −2, then −4. (+2/+1) lies 0.54 eV above the valence-band top and 4.50 eV below the conduction-band bottom. (+1/0) lies 3.11 eV above the valence-band top and 1.92 eV below the conduction-band bottom. (0/−1) lies 3.24 eV above the valence-band top and 1.79 eV below the conduction-band bottom. (−1/−2) lies 3.71 eV above the valence-band top and 1.32 eV below the conduction-band bottom. (−2/−4) isn't settled: at a charge of −3, its hole might trap itself in so polar a crystal, and no distortion that would trap it was calculated. Whatever that state's energy, the charges −2 and −4 cross 3.85 eV above the valence-band top and 1.19 eV below the conduction-band bottom. The charge of −2 may not be stable at all, since the state at a charge of −3 may lie lower.", "At a charge of −4, one O atom nearby moves 1.8 Å, and then has 1 O at 1.45 Å, while 3 other O atoms move 0.9 to 1.6 Å. At a charge of −2, one O atom nearby moves 2.9 Å, into the empty site, and then has 2 O at 1.44 to 1.48 Å, while 2 other O atoms move 1.5 Å. At a charge of −1, with one unpaired electron and 80% of the atoms' spin on two O, one O atom nearby moves 2.2 Å, into the empty site, and then has 2 O at 1.32 to 1.40 Å. At a charge of 0, one O atom nearby moves 2.4 Å, into the empty site, and then has 2 O at 1.37 to 1.63 Å, while one other O atom moves 2.2 Å, and 4 atoms have between them formed 2 O–O bonds of 1.38 Å. At a charge of +1, with one unpaired electron and 96% of the atoms' spin on two O, one O atom nearby moves 2.2 Å, into the empty site, and then has 1 O at 1.26 Å, while one other O atom moves 1.9 Å, and 4 atoms have between them formed 2 O–O bonds of 1.26 to 1.34 Å.", "Formation energy, not settled: 6.55 eV with the Fermi level in mid-gap (3.50 eV at the valence-band top and 1.66 eV at the conduction-band bottom), under the conditions of growth that favour the defect most, with a chemical potential, counted from the element at 0 K, of −5.40 eV for Mo, in equilibrium with O₂ gas at 1000 K and 1 bar and solid Y₂MoO₆ from the Materials Project. Under the conditions that favour it least, it costs 3.81 eV more.", "At a charge of 0 the defect can capture a hole from the valence-band top, which frees 3.11 eV. Its luminescence isn't settled, since its levels aren't, so these numbers are only for information. The atoms then rearrange, by 17.4 amu^½ Å in mass-weighted distance, and give 1.50 eV to phonons, so the emission peaks at 1.61 eV. Of that relaxation, 0.37 eV is the correction for the cell's size, mostly for the ions' polarisation beyond it. The motion and its forces are only those within the cell. An atom moves by 1.5 Å or more, so that distance is too long if a like site lies nearer. By the forces that set off that motion, the phonons' mean energy is 74 meV, and so the Huang–Rhys factor is 20. That makes the band 0.78 eV wide at half its height in the cold, and 0.83 eV at 300 K. The two states' parabolas cross 0.43 eV up, which is the classical barrier to capture without light. Any error in HSE06's gap passes into these energies.", "At a charge of +2, 0, −2, −3, −4 and −6 at least one starting structure didn't settle, or rearranged the whole cell, and is left out. It didn't settle on every site, so a lower one may have been missed. At a charge of −4 or above, the vacancy's holes can bond the anions around it in many ways. So further starting structures brought those anions together, or moved one towards the empty site. The most promising new structures, if any, were also relaxed in r²SCAN, and count where it finds them clearly lower. A still lower one isn't ruled out.", "These further numbers aren't settled. States at a charge of −2, −4 and −6 aren't counted, since the whole cell rearranged. If they are counted, then by r²SCAN's own states, at +2, +1, 0, −1, −2, −4 and −6, (+1/−2) lies 2.04 eV below the conduction-band bottom, (−2/−4) lies 1.07 eV below the conduction-band bottom and (−4/−6) lies 0.79 eV below the conduction-band bottom. With a calculated band mass of 20 free-electron masses, a hydrogen-like model would bind the hole at a charge of −3 by roughly 63 eV, though it doesn't hold for so tight an orbit.", "The remaining notes are on the crystal's structure and ground state.", "The crystal lies 7 meV per atom above another structure of this formula, one built by analogy with a form of Sm₂Mo₃O₁₂, in space group C2/c."], "on_the_method": {"known_error": "This sort of defect wasn't checked systematically, but donors' levels deeper than 0.1 eV were 0.4 eV from measured ones on average, and anion vacancies' 0.6 eV; formation energies were 0.5 eV off for Schottky and Frenkel pairs, nearly all in halides, and a like calculation of neutral oxygen vacancies was 0.8 eV off."}}, "run_times": {"this_property": ["Our DFT code, r²SCAN single point (68 atoms, 3×3×3 k-mesh): 26 s on 16 vCPUs (AMD EPYC).", "Our DFT code, HSE06 single point with band energies (68 atoms, 4 k-points, bands at 2 k-points): 5.6 min on 32 vCPUs (AMD EPYC).", "Our DFT code, r²SCAN single point with band energies (68 atoms, 3×3×3 k-mesh, bands at 4 k-points): 28 s on 16 vCPUs (AMD EPYC).", "Our DFT code, r²SCAN DFPT Γ-point phonons, permittivity and Born charges with their ground state (68 atoms, 3×3×3 k-mesh, further k-points of its own for the field's response): 20 min on 16 vCPUs (AMD EPYC).", "pydefect, finite-size charge corrections, 52 runs: 2 to 4 s each on 4 vCPUs, summing to 2.1 min.", "Its runs, timed or not, include those on the perfect crystal, and any on an element, but not those behind its hull of competing phases."]}}